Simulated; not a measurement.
{"formula": "C18H30Ag6N4O18S2", "space_group": "P-1", "property": "relaxed structure and formation energy", "method": {"name": "r²SCAN+rVV10", "program": "dft", "known_error": "On molecular and organic crystals with hydrogen in our tests, none with a Hubbard U, it put 14 formation energies 0.1 eV per atom below their measured enthalpies, and made volumes 5% too small, on average. Its competing phases and elements may have used any of our builds. Put on one zero, their energies agreed within 0.13 meV per atom in nine of ten, but about one magnetic run in fifty ended in another state."}, "notes": ["The hull is built from a list of measured and predicted phases of these elements, in the same method. Most of those were relaxed by a learned potential and then loosely by DFT, which in a few left the potential's cell as it was.", "In our tests the cohesive energies of 22 transition metals missed by 0.4 eV per atom on average, and a compound carries its elements' errors in proportion.", "The formation energy leaves out zero-point energy, which matters with so much hydrogen, and in our tests those of compounds rich in N–H bonds lay 0.06 to 0.19 eV per atom below their measured enthalpies.", "An organic compound can lie far above the hull and still keep, since its bonds change only over high barriers.", "The groups are judged by their atoms' distances, and leave out bonds to metals.", "A label such as Ag1 counts that element's sites, in the structure's order.", "The formation energy is relative to fcc Ag, graphite, O₂ molecules, N₂ molecules, H₂ molecules and orthorhombic S₈.", "Our list of phases has no other structure of this formula, so none was compared.", "r²SCAN+rVV10 puts Cu's and Ag's filled d levels too high, so such a compound's gap is typically 0.6 to 1.1 eV too narrow, and can close."], "caution": "Some of these results are doubtful; see the notes after them.", "structure": {"cell": {"a": 7.446, "b": 8.025, "c": 13.763, "alpha": 78.46, "beta": 73.64, "gamma": 71.24}, "sites": [["Ag", "1a", 0, 0, 0], ["Ag", "1f", 0.5, 0, 0.5], ["Ag", "2i", 0.044, 0.3315, 0.9159], ["Ag", "2i", 0.2442, 0.1223, 0.6761], ["C", "2i", 0.1716, 0.8541, 0.3183], ["C", "2i", 0.272, 0.4522, 0.4967], ["C", "2i", 0.3291, 0.3811, 0.4063], ["C", "2i", 0.3357, 0.8843, 0.3519], ["C", "2i", 0.3436, 0.7198, 0.0809], ["C", "2i", 0.3508, 0.5788, 0.6253], ["C", "2i", 0.4029, 0.508, 0.531], ["C", "2i", 0.4519, 0.3524, 0.9012], ["C", "2i", 0.4816, 0.634, 0.6551], ["O", "2i", 0.0179, 0.2465, 0.3433], ["O", "2i", 0.0623, 0.4388, 0.7176], ["O", "2i", 0.1233, 0.641, 0.8051], ["O", "2i", 0.2331, 0.9108, 0.8391], ["O", "2i", 0.2574, 0.6021, 0.0878], ["O", "2i", 0.2745, 0.8828, 0.0626], ["O", "2i", 0.3014, 0.9204, 0.4413], ["O", "2i", 0.3827, 0.2461, 0.1485], ["O", "2i", 0.4939, 0.8702, 0.2852], ["N", "2i", 0.0172, 0.1116, 0.6081], ["N", "2i", 0.3387, 0.2236, 0.9332], ["H", "2i", 0.0072, 0.1937, 0.5419], ["H", "2i", 0.052, 0.987, 0.5888], ["H", "2i", 0.1258, 0.4645, 0.5433], ["H", "2i", 0.1566, 0.9393, 0.2468], ["H", "2i", 0.1878, 0.8153, 0.8285], ["H", "2i", 0.2159, 0.7175, 0.301], ["H", "2i", 0.2278, 0.3383, 0.3808], ["H", "2i", 0.2861, 0.2172, 0.2077], ["H", "2i", 0.3681, 0.8558, 0.846], ["H", "2i", 0.3376, 0.3755, 0.1318], ["H", "2i", 0.3413, 0.1704, 1.0067], ["H", "2i", 0.375, 0.4697, 0.9404], ["H", "2i", 0.4052, 0.1225, 0.8894], ["H", "2i", 0.441, 0.6878, 0.7266], ["H", "2i", 0.4648, 0.3948, 0.8197], ["S", "2i", 0.1123, 0.6048, 0.7068]], "relaxed_in": "r²SCAN+rVV10", "before_relaxation": {"source": "a measured one from the Crystallography Open Database", "space_group": "P-1", "cell": {"a": 7.486, "b": 8.155, "c": 14.136, "alpha": 78.47, "beta": 74.99, "gamma": 71.43}, "sites": [["Ag", "1a", 0, 0, 0], ["Ag", "1f", 0.5, 0, 0.5], ["Ag", "2i", 0.0587, 0.3225, 0.9008], ["Ag", "2i", 0.2458, 0.1162, 0.6733], ["C", "2i", 0.17, 0.8665, 0.3211], ["C", "2i", 0.276, 0.4509, 0.4946], ["C", "2i", 0.3285, 0.3844, 0.4081], ["C", "2i", 0.3316, 0.8963, 0.3556], ["C", "2i", 0.334, 0.7275, 0.0822], ["C", "2i", 0.357, 0.5734, 0.6213], ["C", "2i", 0.4059, 0.5055, 0.5294], ["C", "2i", 0.4599, 0.347, 0.9016], ["C", "2i", 0.4872, 0.6275, 0.6504], ["O", "2i", 0.0048, 0.2633, 0.3541], ["O", "2i", 0.0788, 0.4325, 0.7109], ["O", "2i", 0.134, 0.6384, 0.7911], ["O", "2i", 0.221, 0.9092, 0.8395], ["O", "2i", 0.2463, 0.6135, 0.0922], ["O", "2i", 0.2697, 0.8857, 0.0611], ["O", "2i", 0.3018, 0.9268, 0.4411], ["O", "2i", 0.3867, 0.253, 0.1473], ["O", "2i", 0.485, 0.8879, 0.2926], ["N", "2i", 0.0166, 0.1009, 0.6101], ["N", "2i", 0.3513, 0.2198, 0.9217], ["H", "2i", 0.002, 0.172, 0.558], ["H", "2i", 0.048, 0.999, 0.598], ["H", "2i", 0.1519, 0.4609, 0.5321], ["H", "2i", 0.1545, 0.9412, 0.2594], ["H", "2i", 0.182, 0.833, 0.827], ["H", "2i", 0.2085, 0.7467, 0.3076], ["H", "2i", 0.2418, 0.3465, 0.3874], ["H", "2i", 0.315, 0.211, 0.19], ["H", "2i", 0.332, 0.868, 0.849], ["H", "2i", 0.343, 0.36, 0.132], ["H", "2i", 0.352, 0.165, 0.9785], ["H", "2i", 0.3915, 0.4378, 0.9437], ["H", "2i", 0.403, 0.137, 0.884], ["H", "2i", 0.4527, 0.673, 0.71], ["H", "2i", 0.4642, 0.4009, 0.8337], ["S", "2i", 0.1232, 0.5973, 0.6976]]}}, "values": {"formation_energy_eV_per_atom": -0.545, "energy_above_hull_meV_per_atom": 190, "cohesive_energy_eV_per_atom": 4.45, "band_gap_eV": 1.97, "gap_is_direct": false, "least_direct_gap_eV": 2.08, "density_g_per_cm3": 2.91, "volume_Å3_per_atom": 9.51, "magnetic_order": "none", "covalent_groups_of_non_metals_per_formula_unit": {"C2H4NO2": 4, "C10H6O6S2": 1, "H2O": 4}, "dimensions_of_bonding": 3, "is_polar": false, "nearest_neighbours_Å": {"O–H": 0.97, "N–H": 1.02, "C–H": 1.08, "C–O": 1.24, "C–C": 1.37, "O–S": 1.46, "Ag–N": 2.15, "Ag–O": 2.15}, "neighbours": {"Ag1": "4 O (2 at 2.29 and 2 at 2.47 Å) and 2 Ag at 2.76 Å", "Ag2": "2 O at 2.18 Å (180° apart) and 2 Ag at 2.76 Å", "Ag3": "3 O (1 at 2.15, 1 at 2.67 and 1 at 2.79 Å), 1 N at 2.15 Å and 1 Ag at 2.76 Å [AgO₃N, with angles of 53 to 170°; 1 more O at 3.27 Å]", "Ag4": "1 N at 2.18 Å, 3 O (1 at 2.18, 1 at 2.53 and 1 at 2.56 Å) and 1 Ag at 2.76 Å [AgNO₃, with angles of 80 to 169°]", "C1 and C8": "2 H at 1.09 Å (107° apart), 1 N at 1.46 Å and 1 C at 1.52 Å (N–C–C 114 to 115°)", "C2, C3 and C9": "1 H at 1.08 Å and 2 C at 1.37 to 1.41 Å (C–C–C 120 to 121°)", "C4 and C5": "2 O at 1.24 to 1.28 Å (126 to 127° apart) and 1 C at 1.52 Å", "C6": "2 C at 1.37 and 1.42 Å (121° apart) and 1 S at 1.79 Å", "C7": "3 C (1 at 1.41, 1 at 1.42 and 1 at 1.44 Å)", "O1": "1 S at 1.46 Å", "O2": "1 S at 1.46 Å and 2 Ag at 2.56 and 2.67 Å", "O3": "1 S at 1.47 Å and 1 Ag at 2.79 Å (S–O–Ag 96°)", "O4": "2 H at 0.98 Å (106° apart) and 2 Ag at 2.47 and 2.53 Å (Ag–O–Ag 121°)", "O5, O6, O7 and O9": "1 C at 1.24 to 1.28 Å and 1 Ag at 2.15 to 2.29 Å (C–O–Ag 121 to 124°)", "O8": "2 H at 0.97 and 0.98 Å (105° apart)", "N1 and N2": "2 H at 1.02 Å (105 to 107° apart), 1 C at 1.46 Å and 1 Ag at 2.15 to 2.18 Å (C–N–Ag 110 to 114°)", "H1": "1 N at 1.02 Å, facing 1 O at 2.66 Å (N–H···O 151°)", "H2": "1 N at 1.02 Å, facing 1 O at 2.08 Å (N–H···O 136°)", "H3, H4, H6, H7, H12, H14 and H15": "1 C at 1.08 to 1.09 Å", "H5": "1 O at 0.98 Å, facing 1 O at 1.73 Å (O–H···O 176°)", "H8": "1 O at 0.97 Å, facing 1 O at 2.30 Å (O–H···O 161°)", "H9 and H10": "1 O at 0.98 Å, facing 1 O at 1.76 to 1.79 Å (O–H···O 173 to 177°)", "H11 and H13": "1 N at 1.02 Å, facing 1 O at 2.28 to 2.30 Å (N–H···O 130 to 138°)", "S": "3 O (2 at 1.46 and 1 at 1.47 Å) and 1 C at 1.79 Å"}, "shortest_distances_of_other_pairs_Å": {"Ag–C": 3.02}, "lowest_mixture_of_other_formulas": [{"formula": "NH4HCO3", "space_group": "Pccn", "share_of_atoms": 0.513, "formation_energy_eV_per_atom": -0.965, "structure_is_from": "the Materials Project"}, {"formula": "H2O", "space_group": "R-3", "share_of_atoms": 0.192, "formation_energy_eV_per_atom": -1.067, "structure_is_from": "the Materials Project"}, {"formula": "C", "share_of_atoms": 0.173}, {"formula": "Ag2S", "space_group": "P2_1/c", "share_of_atoms": 0.077, "formation_energy_eV_per_atom": -0.107, "structure_is_from": "the Materials Project"}, {"formula": "Ag", "share_of_atoms": 0.026}, {"formula": "CO2", "space_group": "Pa-3", "share_of_atoms": 0.019, "formation_energy_eV_per_atom": -1.384, "structure_is_from": "the Materials Project"}], "energy_above_that_mixture_meV_per_atom": 190}, "measured": ["Measured at an unlisted temperature: a = 7.486 Å, b = 8.155 Å, c = 14.136 Å, α = 78.47°, β = 74.99° and γ = 71.43° (Wu et al., Acta Crystallographica C, 2013; COD 2019073). The relaxed volume is 5.3% smaller. In the measured cell, the relaxed fractional coordinates put every atom but H within 0.23 Å of its measured place, and every H within 0.40 Å. A measured place of H is often rough, above all where it was found with X-rays, which hardly see H and put it too near the atom that it is bonded to."], "notes_on_the_results": {"notes": ["DFT reaches this structure both by itself and after a learned potential has taken the relaxation's first steps. No distortion of lower symmetry was looked for, except any that an order of spins or orbitals brings, so the crystal may be unstable against one.", "Its volume ends 5% smaller than in the measured structure from which it began.", "Through its 2 to 4 O and 0 to 1 N, each Ag shares an edge with 0 to 1 S, and corners with 0 to 2 Ag (Ag–O–Ag 90 to 121°) and 0 to 1 S. Through its 3 O, S shares an edge with 1 Ag, and a corner with 1 Ag. That count leaves out C.", "No moments survive from a start with parallel spins.", "The band gap is indirect, from the zone-boundary point k = (0, 0.5, 0) to the zone-boundary point k = (0.5, 0.5, 0.5). The least direct gap lies at the zone-boundary point k = (0, 0.5, 0). Here k is in the reciprocal axes of the conventional cell."]}, "run_times": {"relaxation_and_ground_state": ["The learned potential PET-MAD, first guess at the structure, which DFT may not use (78 atoms): 31 s on 4 vCPUs (Intel Xeon).", "r²SCAN+rVV10 single point, 2 runs (78 atoms, 18 k-points, spin-polarised): 16 to 22 s each on 16 vCPUs (AMD EPYC).", "r²SCAN+rVV10 relaxation, 4 runs (78 atoms): from 23 s (12 k-points, 6 steps) to 61 s (18 k-points, 15 steps) on 16 vCPUs (AMD EPYC), summing to 2.8 min.", "r²SCAN+rVV10 single point with band energies, 3 runs (78 atoms, 18 k-points): from 27 s (bands at 30 k-points) to 41 s (bands at 66 k-points) on 16 vCPUs (AMD EPYC), summing to 1.7 min.", "Together these used 84 vCPU-minutes."]}}